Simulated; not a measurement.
{"formula": "YCoO3", "space_group": "Pnma", "property": "point defect", "of": {"defect": "Zr on Y's site"}, "method": {"name": "HSE06 supercell at one k-point, with the atoms held where r²SCAN left them after a search in PBEsol, and corrected for its size", "program": "VASP 6.6.1, with our DFT code for the band gap and the permittivities, and pydefect 0.10.1 for the correction"}, "notes": ["Charges from +1 to −1 were calculated, in a supercell of 80 atoms whose images lie 10.3 Å apart. There, at one mean-value k-point, away from Γ, VASP relaxed ten defect structures with PBEsol, and then, with r²SCAN, the best at each charge that the defect held. A relaxation stops, often at its first step in the second functional, once it is predicted to gain under 4 meV more in the first or 8 meV in the second, and that gain is counted. One that runs out of steps may have up to 50 meV left. The size correction (after Kumagai and Oba) uses a static permittivity of 16.7 to 17.5 by axis.", "Only the nearest neighbours are listed, so longer bonds may be left out. The host's Co may turn high-spin beside a defect, which wasn't sought, so lower states may have been missed.", "HSE06 may make the gap of a non-magnetic compound of Co far too wide, as it does pyrite's by over 1 eV, so levels may lie nearer one edge or both than is given.", "The remaining notes are on the crystal's structure and ground state.", "A real form can lie above another if it is made at high pressure or temperature. DFT can also misrank two forms, as r²SCAN puts rutile above anatase, and hcp Co above bcc."], "caution": "Some of these results are doubtful; see the notes after them.", "structure": {"cell": {"a": 5.413, "b": 7.358, "c": 5.131}, "sites": [["Y", "4c", 0.0697, 0.25, 0.4816], ["Co", "4a", 0, 0, 0], ["O", "4c", 0.4739, 0.25, 0.5968], ["O", "8d", 0.2, 0.5488, 0.6945]], "relaxed_in": "r²SCAN", "starting_structure": "a calculated one from the Materials Project"}, "values": {"host_band_gap_eV": 3.17, "stable_charges": null, "transition_levels": [{"charges": "+1/0", "above_valence_band_eV": null, "below_conduction_band_eV": null}]}, "ground_state": {"method": "r²SCAN", "program": "our DFT code", "energy_above_hull_meV_per_atom": 14, "magnetic_order": "none"}, "notes_on_the_results": {"notes": ["VASP then ran HSE06 on two of the defect's structures and on the perfect cell, with the atoms held. Those are the states that were stable in r²SCAN or might become so, with any other spin that lay lowest in PBEsol but that neither of the two could hold, and the hybrid hasn't tested any other charge. The valence-band top is the perfect cell's highest level, moved by r²SCAN's step from its k-point to the true top, and the gap of 3.2 eV is HSE06's by our DFT code.", "The study in r²SCAN has these doubts. At a charge of 0 no state was found that holds the electron tightly, but it may well trap itself on Co, so that charge's energy and levels aren't settled. The hybrid ran only on its structures, so a level beside a charge of 0 isn't settled here either.", "A carrier that is widely spread in r²SCAN isn't shown to be localised in the hybrid. In so small a cell its exchange with itself and the size correction then make its level too deep, so that isn't settled.", "As the Fermi level rises through the gap, the defect's charge seems to go from +1 to 0. (+1/0) isn't settled, and came out 2.80 eV above the valence-band top and 0.37 eV below the conduction-band bottom. No negative state was found to be stable in the gap.", "Counting from the valence-band top, the study from r²SCAN's energies, in the same gap, has (+1/0) shallow, about 0.076 eV from the conduction-band bottom by a hydrogen-like model. Not all of that study's levels are settled.", "At a charge of +1, it has 8 O at 2.12 to 2.47 Å, where Y had 8 O at 2.22 to 2.55 Å. At a charge of 0, with one unpaired electron and 67% of the atoms' spin on four Co, it has 8 O at 2.13 to 2.47 Å, where Y had 8 O at 2.22 to 2.55 Å.", "Where Zr has a partly filled d or f shell, its levels are less sure, since its structures and spins come from semilocal functionals, and a hybrid too can misplace such a shell. At a charge of −1 the extra electrons spread widely from each of the search's usual starting structures that settled in PBEsol, whose conduction band lies too low. A DX centre isn't ruled out.", "The remaining notes are on the crystal's structure and ground state.", "The crystal lies 14 meV per atom above another structure of this formula, one from our own calculations in space group P2_1/m.", "At its size, the gap in r²SCAN is typically 20 to 40% too narrow, by our tests, and can be under half the real one."], "on_the_method": {"known_error": "Twenty donors' levels were 0.13 eV from measured ones on average, but the eight deeper than 0.1 eV were 0.3 off and the worst 1.2."}}, "run_times": {"this_property": ["Our DFT code, r²SCAN single point, 2 runs (20 atoms): 9 s (54 k-points) and 15 s (200 k-points) on 4 vCPUs (AMD EPYC).", "Our DFT code, HSE06 single point with band energies (20 atoms, 90 k-points, bands at 4 k-points): 3.4 min on 16 vCPUs (AMD EPYC).", "Our DFT code, r²SCAN single point with band energies (20 atoms, 96 k-points, bands at 4 k-points): 21 s on 4 vCPUs (AMD EPYC).", "Our DFT code, r²SCAN DFPT Γ-point phonons, permittivity and Born charges with their ground state (20 atoms, 120 k-points, further k-points of its own for the field's response): 3.2 min on 16 vCPUs (AMD EPYC).", "pydefect, finite-size charge corrections, 13 runs: 2 to 5 s each on 4 vCPUs, summing to 37 s.", "Its runs, timed or not, include those on the perfect crystal, and the semilocal search for the defect's structures."]}}